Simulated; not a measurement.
{"formula": "Ti2V4Ga3N3", "space_group": "C2/c", "property": "magnetic ground state among collinear orders", "method": {"name": "r²SCAN", "program": "dft", "known_error": "On metals of V to Ni other than oxides and halides in our tests, it told rightly whether a magnet has a net moment or is an antiferromagnet in 82 of 96, made strong magnets' net moments 14% too large on average, and gave moments to 13 of 22 that have no magnetic order. Its competing phases and elements may have used any of our builds. Put on one zero, their energies agreed within 0.13 meV per atom in nine of ten, but about one magnetic run in fifty ended in another state."}, "notes": ["The moments are spins alone, and a site's is that within a sphere whose radius is about 0.4 of its atom's shortest bond.", "A label such as V1 counts that element's sites, in the structure's order.", "Plain r²SCAN's moments in the antiferromagnetic metals that we tested were about right where the measured ones are large, but 1 to 2 μB too high where those are about 2 μB or less. Plain r²SCAN also gives moments, small or large, to many metals that have no magnetic order."], "caution": "Some of these results are doubtful; see the notes after them.", "structure": {"cell": {"a": 8.88, "b": 5.132, "c": 13.102, "beta": 103.05}, "sites": [["Ti", "8f", 0.0528, 0.0832, 0.9076], ["V", "8f", 0.1108, 0.4184, 0.0819], ["V", "8f", 0.222, 0.4161, 0.4182], ["Ga", "4e", 0, 0.5519, 0.25], ["Ga", "8f", 0.1819, 0.0989, 0.2497], ["N", "4c", 0.25, 0.25, 0], ["N", "8f", 0.0812, 0.2441, 0.5]], "relaxed_in": "r²SCAN", "starting_structure": "a calculated one from the Open Quantum Materials Database"}, "values": {"magnetic_order": "antiferromagnetic", "kind_of_order_is_decided_in_this_method": true, "net_moment_μB_per_formula_unit": 0.0, "site_moments_μB": {"V1": [0.82, -0.82], "V2": [0.82, -0.82]}, "list_of_orders": [{"order": "spins opposed in none of the V1–V1 pairs at 2.70 Å, none of the V1–V2 pairs at 2.70 Å, all of the V2–V2 pairs at 2.70 Å, all of the V1–V1 pairs at 3.99 Å, all of the V1–V2 pairs at 3.99 Å, all of the V2–V2 pairs at 4.00 Å and none of the V1–V2 pairs at 4.30 Å (0.5 to 0.7 μB on V)", "energy_meV_per_magnetic_atom": -12.3}, {"order": "the ground state's order (spins opposed in all of the V1–V1 pairs at 2.70 Å, all of the V1–V2 pairs at 2.70 Å, all of the V2–V2 pairs at 2.70 Å, all of the V1–V1 pairs at 3.99 Å, all of the V1–V2 pairs at 3.99 Å, all of the V2–V2 pairs at 4.00 Å and all of the V1–V2 pairs at 4.30 Å)", "energy_meV_per_magnetic_atom": -9.7}, {"order": "spins opposed in all of the V1–V1 pairs at 2.70 Å, all of the V1–V2 pairs at 2.70 Å, all of the V2–V2 pairs at 2.70 Å, all of the V1–V1 pairs at 3.99 Å, all of the V1–V2 pairs at 3.99 Å, all of the V2–V2 pairs at 4.00 Å and none of the V1–V2 pairs at 4.30 Å", "energy_meV_per_magnetic_atom": -9.1}, {"order": "no moments", "energy_meV_per_magnetic_atom": 0}]}, "ground_state": {"method": "r²SCAN", "program": "dft", "energy_above_hull_meV_per_atom": 18}, "notes_on_the_results": {"notes": ["By their coarse meshes of k-points, the list's energies can be several meV off.", "Spins are opposed in all of the V1–V2 pairs at 2.69 Å and in all of the V1–V1 pairs at 2.70 Å. The spins form alternating (001) layers, 2.1 to 4.3 Å apart. The pairs that N bridges at over 140° are V–N–V at 4.01 Å (178 to 180°), all opposed. Only some starts reach its moments, and DFT often gives such a metal moments that the real one lacks, so this one's may not be real.", "No state is clearly lower than this one, of those found from 55 collinear starts. The list's distances and energies, per V, are from rougher runs with fewer k-points, on the structure relaxed from parallel spins. With the two compared states relaxed and with the full k-points, this state lies 16.6 meV per V below the state without moments. The list leaves out further states, from −6.9 up."]}}